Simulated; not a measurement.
{"formula": "FePd2Cu5", "space_group": "Pbam", "property": "relaxed structure and formation energy", "method": {"name": "r²SCAN", "program": "dft", "known_error": "On magnetic metals in our tests, it missed measured formation enthalpies by 0.08 eV per atom and volumes by 2% on average. Its competing phases and elements may have used any of our builds. Put on one zero, their energies agreed within 0.13 meV per atom in nine of ten, but about one magnetic run in fifty ended in another state."}, "notes": ["A learned potential took the relaxation's first steps, and DFT finished it. No distortion of lower symmetry was looked for, except any that an order of spins or orbitals brings, so the crystal may be unstable against one.", "The hull is built from a list of measured and predicted phases of these elements, in the same method. Most of those were relaxed by a learned potential and then loosely by DFT, which in a few left the potential's cell as it was.", "In our tests the cohesive energies of 22 transition metals missed by 0.4 eV per atom on average, and a compound carries its elements' errors in proportion.", "The states at the Fermi level are averaged over about 0.1 eV.", "A label such as Cu1 counts that element's sites, in the structure's order.", "The formation energy is relative to ferromagnetic bcc Fe, fcc Pd (ferromagnetic in r²SCAN, unlike the real metal; the moments lower that metal by about 10 meV per Pd atom) and fcc Cu.", "Our list of phases has no other structure of this formula, so none was compared.", "r²SCAN puts the magnetic metals Cr, Fe and Co too low in energy beside many of their compounds, so one that has been made can seem unstable, most of all where that element is among its competing phases. In our tests, the formation energies of CoSb, Co₂P, Zr₂Co, HfCo₂, FeGe, FeSi and Cr₃Si lay about 0.1 to 0.2 eV per atom above measured ones, but those of Pt's alloys with Cr or Fe (CrPt₃, FePt, FePt₃ and Fe₃Pt) lay about as far below.", "r²SCAN can give a metal moments that are too large, or that the real one lacks, and can choose the wrong order."], "structure": {"cell": {"a": 5.225, "b": 10.491, "c": 3.662}, "sites": [["Fe", "2a", 0, 0, 0], ["Pd", "4h", 0.2413, 0.1227, 0.5], ["Cu", "2c", 0, 0.5, 0], ["Cu", "4g", 0.0071, 0.7498, 0], ["Cu", "4h", 0.2401, 0.3722, 0.5]], "relaxed_in": "r²SCAN", "before_relaxation": {"source": "a calculated one from the Alexandria database", "space_group": "Pbam", "cell": {"a": 5.256, "b": 10.539, "c": 3.736}, "sites": [["Fe", "2a", 0, 0, 0], ["Pd", "4h", 0.2439, 0.123, 0.5], ["Cu", "2c", 0, 0.5, 0], ["Cu", "4g", 0.0036, 0.7505, 0], ["Cu", "4h", 0.2445, 0.3734, 0.5]]}}, "values": {"formation_energy_eV_per_atom": -0.06, "energy_above_hull_meV_per_atom": 38, "cohesive_energy_eV_per_atom": 4.1, "band_gap_eV": 0.0, "states_at_fermi_level_per_eV_per_atom": 0.44, "unenhanced_sommerfeld_coefficient_mJ_per_K2_per_mol_of_atoms": 1.03, "density_g_per_cm3": 9.7, "volume_Å3_per_atom": 12.54, "magnetic_order": "ferromagnetic", "kind_of_order_is_decided_in_this_method": true, "net_moment_μB_per_formula_unit": 3.77, "dimensions_of_bonding": 3, "is_polar": false, "nearest_neighbours_Å": {"Fe–Pd": 2.57, "Cu–Cu": 2.58}, "neighbours": {"Fe": "4 Pd at 2.57 Å and 8 Cu (2 at 2.61, 2 at 2.63 and 4 at 2.64 Å) [cuboctahedron]", "Pd": "2 Fe at 2.57 Å and 10 Cu (5 at 2.61, 4 at 2.62 and 1 at 2.63 Å) [cuboctahedron]", "Cu1": "6 Cu (4 at 2.59 and 2 at 2.62 Å), 2 Fe at 2.61 Å and 4 Pd at 2.61 Å [cuboctahedron]", "Cu2": "7 Cu at 2.58 to 2.62 Å, 4 Pd (2 at 2.61 and 2 at 2.62 Å) and 1 Fe at 2.63 Å [cuboctahedron]", "Cu3": "6 Cu (2 at 2.58, 2 at 2.59 and 2 at 2.60 Å), 4 Pd (1 at 2.61, 2 at 2.62 and 1 at 2.63 Å) and 2 Fe at 2.64 Å [cuboctahedron]"}, "shortest_distances_of_other_pairs_Å": {"Pd–Pd": 3.6, "Fe–Fe": 3.66}, "lowest_mixture_of_other_formulas": [{"formula": "PdCu3", "space_group": "P4/mmm", "share_of_atoms": 0.8, "formation_energy_eV_per_atom": -0.102, "structure_is_from": "the Materials Project"}, {"formula": "FePd2Cu", "space_group": "I4/mmm", "share_of_atoms": 0.1, "formation_energy_eV_per_atom": -0.166, "structure_is_by_analogy": true}, {"formula": "Fe", "share_of_atoms": 0.1}], "energy_above_that_mixture_meV_per_atom": 38}, "run_times": {"relaxation_and_ground_state": ["The learned potential PET-OMat, first guess at the structure, which DFT may not use (16 atoms): 9 s on 4 vCPUs (AMD EPYC).", "r²SCAN single point, 2 runs (16 atoms): 22 s (180 k-points, light settings) and 34 s (48 k-points, spin-polarised) on 4 vCPUs (Intel Xeon).", "r²SCAN single point, 18 runs (spin-polarised): from 7 s (16 atoms, 180 k-points, light settings) to 3.0 min (64 atoms, 48 k-points, light settings) on 16 vCPUs, summing to 18 min.", "r²SCAN relaxation, 3 runs (spin-polarised): from 33 s (32 atoms, 90 k-points, 4 steps) to 94 s (16 atoms, 448 k-points, 4 steps) on 16 vCPUs, summing to 3.1 min.", "r²SCAN single point with band energies (16 atoms, 448 k-points, bands at 225 k-points, spin-polarised): 35 s on 16 vCPUs (AMD EPYC).", "Together these used 5.8 vCPU-hours."]}}